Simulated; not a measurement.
{"formula": "Tl2OsBr4F2", "space_group": "C2/m", "property": "orbital make-up of the electronic states", "method": {"name": "r²SCAN+rVV10, with Löwdin's projections of the states", "program": "our DFT code", "known_error": "In our tests on 61 crystals, our DFT code and VASP agreed within 0.05 eV on a centre and 1 point on a share nine times in ten, but another choice of orbitals often changes a share by 10 to 60% of itself, and typically moves a centre by 0.1 eV, or by 0.3 for an early metal's d and 0.7 for a metal's p."}, "notes": ["Our DFT code projects the states on free atoms' orbitals, made orthogonal by Löwdin's method, and our own script averages over energy, so counts and shares are approximate.", "A shell's centre is the mean energy of the middle 80% of its filled states, over all its element's atoms, and its marks are the means around their 10% and 90% points. Its count includes its share of the bonds, so a formally empty shell has one too.", "What a shell has below the lowest energy that is counted, as in the 2s bands of N, O and F, is left out, so its count can be short.", "Energies are from the valence-band top, and states are counted down to −12 eV, or −17 for Tl 6s. A shell may have gaps between its marks, so its centre is a mean and needn't be a level. Weight in a distant band can pull a mark far out, and the centre too.", "The shares of the highest filled and the lowest empty state are means over any states that are degenerate with them. Those within 0.3 eV can differ, since a flatter band nearby can outweigh that state.", "The rest of the states lies in shells that aren't named, such as most elements' outer s, or in no orbital, as between the atoms. Most metals' empty p shells aren't projected on, so their neighbours' counts and shares take in part of that weight.", "These states are calculated without spin–orbit coupling, which would split Br 4p, Os 5d and Tl 6p.", "The remaining notes are on the crystal's structure and ground state.", "Without a U, the gap in r²SCAN+rVV10 of a compound with moments on an open d shell can be several times too narrow.", "With spin–orbit coupling a gap in r²SCAN+rVV10 is usually too narrow, so it needn't be nearer the real one than the gap without.", "The magnetic orders were compared without spin–orbit coupling, which is strong on Os, and can change which is lowest.", "r²SCAN+rVV10 can choose the wrong magnetic order, or give one to a crystal that really has none."], "caution": "The crystal's structure or ground state is in some doubt; see the notes after the results.", "values": {"filled_shells": {"Tl 6s": {"electrons_per_atom": 2.0, "centre_eV": -4.16, "lower_mark_eV": -5.9, "upper_mark_eV": -1.5}, "Tl 6p": {"electrons_per_atom": 0.6, "centre_eV": -3.15, "lower_mark_eV": -5.5, "upper_mark_eV": -1.0}, "Os 5d": {"electrons_per_atom": 5.9, "centre_eV": -3.31, "lower_mark_eV": -6.5, "upper_mark_eV": -0.4}, "Br 4p": {"electrons_per_atom": 5.2, "centre_eV": -2.82, "lower_mark_eV": -5.3, "upper_mark_eV": -1.2}, "F 2p": {"electrons_per_atom": 5.5, "centre_eV": -5.14, "lower_mark_eV": -7.0, "upper_mark_eV": -2.7}}, "shares_within_0.3_eV_of_the_valence_band_top_percent": {"Os 5d": 54, "Br 4p": 34, "Tl 6s": 6, "Tl 6p": 4, "the rest": 1}, "shares_within_0.3_eV_of_the_conduction_band_bottom_percent": {"Os 5d": 73, "F 2p": 14, "Br 4p": 10, "Tl 6p": 2, "the rest": 1}, "shares_of_the_highest_filled_state_percent": {"Os 5d": 50, "Br 4p": 37, "Tl 6s": 8, "Tl 6p": 4, "the rest": 1}, "shares_of_the_lowest_empty_state_percent": {"Os 5d": 74, "F 2p": 13, "Br 4p": 7, "Tl 6p": 5, "the rest": 1}}, "structure": {"cell": {"a": 11.273, "b": 7.244, "c": 5.671, "beta": 100.48}, "sites": [["Tl", "4i", 0.3341, 0, 0.6957], ["Os", "2a", 0, 0, 0], ["Br", "8j", 0.1004, 0.2465, 0.7997], ["F", "4i", 0.1347, 0, 0.2592]], "relaxed_in": "r²SCAN+rVV10", "starting_structure": "a calculated one from the Alexandria database"}, "ground_state": {"method": "r²SCAN+rVV10", "program": "our DFT code", "energy_above_hull_meV_per_atom": 23, "magnetic_order": "antiferromagnetic"}, "notes_on_the_results": {"notes": ["The remaining notes are on the crystal's structure and ground state.", "The crystal's relaxation moved far from the starting structure."]}, "run_times": {"this_property": ["Our DFT code, r²SCAN+rVV10 single point with density of states (18 atoms, 4×4×4 k-mesh, 9×9×9 k-mesh for the density of states, spin-polarised): 2.5 min on 16 vCPUs (Intel Xeon)."]}}